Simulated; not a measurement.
{"property": "migration barrier of a dopant or an impurity", "host": "BN", "host_structure": "zinc-blende", "guest": "Na", "defect": "interstitial Na", "charge": 1, "unpaired_electrons": 0, "choice_of_charge": "Only this charge was tried. It needn't be the stable one at a given Fermi level.", "definition": "The highest point of the lowest path that was found on which the guest can travel without end in at least one direction, counted from the defect's lowest form (a form is a relaxed local minimum), at a fixed charge and spin. As for diffusion in equilibrium, the path needn't pass through that form, though a guest that starts there has to get out of it first. The guest may take a host atom's site while that atom stays beside it (within 3.3 Å for the lowest form, unless the path has a lower one, and about 4.7 Å on the way, or 0.3 Å more in the larger cell). It leaves out the energy to form the defect, and any trapping at others.", "method": "Plane-wave PAW DFT in our DFT code, on the host's r²SCAN lattice, with the supercell fixed and all atoms free. Forms were relaxed from many starts and joined by climbing-image elastic bands, in r²SCAN at 420 eV, in 128 sites with one mean-value k-point. The search then went on from its low forms and hops in 432 sites with the Γ point. In all it took 52 relaxations and 22 bands in r²SCAN. r²SCAN's barrier is from single points on the deciding structures, at 520 eV with one mean-value k-point. HSE06's adds to each of those the change from r²SCAN to HSE06 in the 128-site cell, where both relaxed the forms and the bands. HSE06 had no search of its own. The barrier has no spin polarisation. Single points at 420 eV, with the searches' k-points, then tested the lowest form and the highest saddle against r²SCAN's triplet and, if that lay under 2.5 eV above, against a start with opposite spins. Warnings about magnetism can come from those. A charged cell has a uniform background, and no correction, which would nearly cancel in a barrier. There is no zero-point, thermal, spin–orbit or added dispersion term.", "known_errors": "Against measured barriers of interstitials, r²SCAN missed 13 in covalent semiconductors, mostly silicon, by 0.11 eV on average (at worst 0.75 too low); 5 of H, Li and He in TiO₂, SnO₂ and In₂O₃ by 0.42 eV on average (at worst 1.15 too low); and 10 loosely measured ones, most in nitrides, by 0.43 eV on average (at worst 1.15 too low). HSE06 did about as well. None was of a halogen or in HfO₂, ZrO₂ or Al₂O₃, and a measured barrier can include trapping or be along a harder direction. The search can miss a lower form or path. A second one, with other random starts and twice the effort, moved 3 of 97 barriers by over 0.1 eV. VASP, on the same structures, came within 0.02 eV of 18 r²SCAN barriers of closed-shell defects in hosts with a gap, on average, and 0.11 at worst.", "migration_barrier_eV": {"r2SCAN": 1.76, "HSE06": 1.82}, "r2SCAN_barrier_is_for_travel": "in all three dimensions", "directions": {"about": "These are r²SCAN's as relaxed, and those by extent count from form A. Directions and planes are in the conventional cell, and stand for their equivalents, which together may span more dimensions than one path does. All but the lowest had a lighter search, and so are upper bounds.", "r2SCAN_barriers_by_extent_of_travel_eV": {"in all three dimensions": 1.75}}, "path": {"about": "Structures and energies here are r²SCAN's as relaxed, before the final single points, and energies count from form A. A letter stands for all of a form's copies by symmetry, and a hop may be taken either way. Up to five of the lowest forms are listed, with those on the path. Other atoms than those named may lie well off their sites.", "forms": {"A": {"r2SCAN_energy_eV": 0.0, "is": "Na between the sites. Nearest to the guest are 4 B at 1.79 Å and 6 N at 1.91 Å."}, "B": {"r2SCAN_energy_eV": 1.07, "is": "Na between the sites. Nearest to the guest are 4 N at 1.75 Å and 6 B at 1.98 Å."}}, "hops": [{"hop": 1, "between": ["A", "B"], "largest_moves": "Na by 1.6 Å", "r2SCAN_energies_along_it_eV": [0.0, 0.95, 1.75, 1.41, 1.07], "is_the_highest": true}], "a_sequence_of_hops_that_repeats": [1, 1], "at_the_highest_saddle": "Nearest to the guest are 3 N at 1.77 Å, 3 B at 1.92 Å and 1 N at 2.04 Å."}, "r2SCAN_as_relaxed_by_sites_in_the_supercell_eV": {"128": 1.92, "432": 1.75, "128, for the larger cell's form and saddle": 1.92}, "structures": {"about": "The cells are the host's r²SCAN ones. The atoms are those within 4.5 Å of the guest, in Å from it, as r²SCAN relaxed them. The saddle needn't lie beside the lowest form.", "space_group": "F-43m (216)", "conventional_cell_ang": [[3.61, 0.0, 0.0], [0.0, 3.61, 0.0], [0.0, 0.0, 3.61]], "supercell_ang": [[0.0, 10.829, 10.829], [10.829, 0.0, 10.829], [10.829, 10.829, 0.0]], "lowest_form": ["Na 0.00 0.00 0.00", "B -1.03 1.03 1.03", "B 1.03 -1.03 1.03", "B 1.03 1.03 -1.03", "B -1.03 -1.03 -1.03", "N 0.00 -1.91 0.00", "N 0.00 1.91 0.00", "N 0.00 0.00 1.91", "N 1.91 0.00 0.00", "N -1.91 0.00 0.00", "N 0.00 0.00 -1.91", "B -0.91 -0.91 2.75", "B 0.91 2.75 0.91", "B 2.75 0.91 0.91", "B 0.91 0.91 2.75", "B 2.75 -0.91 -0.91", "B -2.75 -0.91 0.91", "B -0.91 2.75 -0.91", "B -0.91 -2.75 0.91", "B 0.91 -2.75 -0.91", "B 0.91 -0.91 -2.75", "B -2.75 0.91 -0.91", "B -0.91 0.91 -2.75", "N 1.81 1.81 1.81", "N -1.81 -1.81 1.81", "N -1.81 1.81 -1.81", "N 1.81 -1.81 -1.81", "N 1.86 -1.86 1.86", "N -1.86 1.86 1.86", "N -1.86 -1.86 -1.86", "N 1.86 1.86 -1.86", "B 0.90 -2.74 2.74", "B -0.90 2.74 2.74", "B 2.74 2.74 -0.90", "B 2.74 -2.74 0.90", "B -2.74 0.90 2.74", "B 2.74 -0.90 2.74", "B 2.74 0.90 -2.74", "B -2.74 -0.90 -2.74", "B -2.74 2.74 0.90", "B 0.90 2.74 -2.74", "B -2.74 -2.74 -0.90", "B -0.90 -2.74 -2.74", "N 3.62 0.00 1.82", "N 1.82 0.00 3.62", "N 0.00 1.82 3.62", "N 3.62 1.82 0.00", "N 0.00 3.63 1.82", "N 3.62 -1.82 0.00", "N 0.00 -1.82 3.62", "N 1.82 3.63 0.00", "N -3.63 0.00 1.82", "N -1.82 0.00 3.62", "N -1.82 3.62 0.00", "N 3.62 0.00 -1.82", "N 1.82 0.00 -3.63", "N 0.00 3.62 -1.82", "N 0.00 -3.63 1.82", "N 1.82 -3.63 0.00", "N -1.82 -3.63 0.00", "N 0.00 -3.63 -1.82", "N -3.63 1.82 0.00", "N 0.00 1.82 -3.63", "N -1.82 0.00 -3.63", "N -3.63 -1.82 0.00", "N -3.63 0.00 -1.82", "N 0.00 -1.82 -3.63"], "highest_saddle": ["Na 0.00 0.00 0.00", "N 1.46 0.80 0.59", "N -0.81 0.59 -1.46", "N -0.59 -1.46 0.81", "B 0.59 1.81 -0.17", "B 0.17 -0.59 1.81", "B -1.81 -0.17 -0.59", "N 1.18 -1.18 -1.18", "B 2.20 -0.24 -0.29", "B 0.24 -0.29 -2.20", "B 0.29 -2.20 -0.24", "N -0.59 0.55 2.42", "N -0.55 2.42 0.59", "N -2.42 0.59 0.55", "B -1.48 1.48 1.48", "N 1.26 2.48 -1.25", "N 1.25 -1.26 2.48", "N -2.48 -1.25 -1.26", "B 2.23 1.57 1.55", "B -1.57 1.55 -2.23", "B -1.55 -2.23 1.57", "N 3.02 -1.20 0.61", "N 1.20 0.61 -3.02", "N -0.61 -3.02 -1.20", "N 3.06 0.62 -1.23", "N 1.23 -3.06 0.62", "N -0.62 -1.23 -3.06", "B 2.13 -2.14 1.51", "B 2.14 1.51 -2.13", "B -1.51 -2.13 -2.14", "B 2.09 -2.09 -2.09", "N 1.24 2.42 2.42", "N -2.42 -1.24 2.42", "N -2.42 2.42 -1.24", "B 0.33 1.49 3.31", "B -1.49 3.31 -0.33", "B -3.31 -0.33 1.49", "B 0.34 3.34 1.54", "B -1.54 -0.34 3.34", "B -3.34 1.54 -0.34", "N 3.05 0.61 2.43", "N -0.61 2.43 -3.05", "N -2.43 -3.05 0.61", "B 2.14 -0.30 3.34", "B 0.30 3.34 -2.14", "B -3.34 -2.14 -0.30", "N 3.09 2.47 0.61", "N -0.61 -3.09 2.47", "N -2.47 0.61 -3.09", "B 2.19 3.37 -0.30", "B 0.30 -2.19 3.37", "B -3.37 -0.30 -2.19", "N -2.38 2.38 2.38", "B 3.93 -0.30 1.51", "B 0.30 1.51 -3.93", "B -1.51 -3.93 -0.30", "B 3.95 1.53 -0.31", "B 0.31 -3.95 1.53", "B -1.53 -0.31 -3.95", "N 3.00 -1.20 -3.00", "N 3.00 -3.00 -1.20", "N 1.20 -3.00 -3.00", "N 1.22 0.59 4.21", "N -0.59 4.21 -1.22", "N -4.21 -1.22 0.59", "N 1.23 4.23 0.60", "N -0.60 -1.23 4.23", "N -4.23 0.60 -1.23", "B 3.92 -2.11 -0.30", "B 2.11 -0.30 -3.92", "B 0.30 -3.92 -2.11", "B 3.93 -0.30 -2.12", "B 2.12 -3.93 -0.30", "B 0.30 -2.12 -3.93"]}, "warnings_in_any_run_including_those_set_aside": {"cutoff_below_recommended": "The cutoff of 420 eV is below the recommended 500 eV.", "neb_end_point": "The last end point has a residual force of 0.0708 eV/Å, so the barrier from this end point is underestimated.", "lost_moment": "An atom or the cell lost its initial magnetic moment."}, "run_times": ["a first look at one charge, with several r²SCAN relaxations side by side, in our DFT code (129 atoms): 81 s on 16 vCPUs (AMD EPYC).", "a stretch of the search, which is many r²SCAN relaxations and elastic bands, in our DFT code, 2 runs (129 to 433 atoms): 920 to 1,758 s each on 16 vCPUs (AMD EPYC).", "r²SCAN single point, in our DFT code, 2 runs (129 atoms): 16 to 30 s each on 16 vCPUs (AMD EPYC).", "r²SCAN single point, at the higher cutoff and on the finer mesh, in our DFT code, 2 runs (433 atoms): 58 to 67 s each on 16 vCPUs (AMD EPYC).", "relaxations in r²SCAN and then in HSE06, in our DFT code (129 atoms): 55 s on 16 vCPUs (AMD EPYC).", "elastic bands in r²SCAN and then in HSE06, with their ends' relaxations, in our DFT code (129 atoms): 231 s on 16 vCPUs (AMD EPYC).", "HSE06 single point, in our DFT code (129 atoms): 35 s on 16 vCPUs (AMD EPYC).", "r²SCAN single points that test a closed shell against spin-polarised states, in our DFT code, 3 runs (129 to 433 atoms): 41 to 172 s each on 16 vCPUs (AMD EPYC)."]}